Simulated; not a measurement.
{"title": "AlCl₃(g) → AlCl₂* + Cl*, at two bonded surface atoms (bare Si and bare C) on otherwise H-covered 4H-SiC(11-20)", "sort": "dissociative adsorption", "process": "epitaxy on 4H-SiC from the vapour, or its doping, pretreatment or contamination", "equation": "AlCl₃(g) → AlCl₂* + Cl*", "surface": "H-covered 4H-SiC(11-20): the unreconstructed a-plane. Each dangling bond bears H, except at the reacting site. The site is two bonded surface atoms (Si and C), which are bare. What it costs to uncover a site isn't counted. In the equation, * marks a group on the surface.", "molecules": ["aluminium trichloride"], "series": [{"series": "dissociative adsorption, as the reaction changes (crystal: 4H-SiC; face: (11-20); cover of the other sites: H; at two bonded surface atoms (bare Si and bare C))", "what_changes": "the reaction", "here": "AlCl₃(g) → AlCl₂* + Cl*"}, {"series": "dissociative adsorption, as the face changes (reaction: AlCl₃(g) → AlCl₂* + Cl*; crystal: 4H-SiC; cover of the other sites: H)", "what_changes": "the face", "here": "(11-20), at two bonded surface atoms (bare Si and bare C)"}], "method": {"slab": "The slab has 5 atomic layers, and was built at the bulk's r²SCAN+rVV10 lattice constants. Its lowest layer is held, as is the underside's ending of H. The top's reconstruction and cover were chosen, and weren't tested against others. For this record DFT relaxed all but the 32 held atoms of the slab's 110 (Si₄₀C₄₀H₃₀), in a periodic cell of 10.65 by 10.07 Å at 90° (1.07 nm²) that is 22.5 Å high. Any DFT that went into making the slab beforehand, as for its lattice constants, was done in our DFT code, another plane-wave PAW code.", "dft": "Plane-wave PAW DFT in VASP 6.6.1, with a cutoff of 500 eV, a 2×2 mesh of k-points shifted from Γ by 0.5 and 0.5 of a step, Gaussian smearing of 0.02 eV and a dipole correction. Each gas is one molecule in a box, at the same cutoff. The PAW datasets are VASP's Al, C_GW_new, Cl_h, H_GW and Si, whose projectors are applied in real space on slabs. Structures were converged on r²SCAN+rVV10's own forces, to 0.03 eV/Å unless a doubt says otherwise, by our optimiser, in which a learned potential only chooses the next point. Each energy is then a single point from a fresh start, with its total moment held at a whole number. Where a closed shell on a slab had orbitals that polarise easily, or a narrow gap, a start with opposed moments was tried too, and a triplet if that won, if the gap was narrow or, in r²SCAN+rVV10, if one atom had filled and empty levels close together. A molecule with a small gap was tried at other total moments. Other methods began from r²SCAN+rVV10's moments, and on a slab kept an open shell's total. The lowest state is given, and that search can miss a lower one. The values in HSE06-D3(BJ), rev-vdW-DF2 and RPBE are such single points on r²SCAN+rVV10's structures, and not those methods' own minima or saddles. RPBE has no dispersion term, so can put a state that dispersion binds, as it does a large adsorbed molecule, far too high. Short launches in RPBE start each run, seed its spins, and print the charges of r²SCAN+rVV10's orbitals, which they then hold still. Their energies and forces, of which VASP can warn, aren't used.", "search": "Paths were searched with the potential PET-MAD (PET-MAD-S 1.6, learned from r²SCAN without spin), with D3(BJ) added. From 2 choices of reacting atoms it relaxed 95 poses with the bonds half made, tried to climb from 2 of them to saddles, and drove the bonds from 10 other starts, and found 10 paths, repeats included. The choices were of these sorts: AlCl₂ goes to the Si atom and Cl to the C atom; AlCl₂ goes to the C atom and Cl to the Si atom. One of the lowest paths was then tried in DFT. Each saddle has a negative curvature in DFT, and was followed down on both sides. A lower path, or another reaction altogether, may exist. Any barrier between the gas and the path's start wasn't searched for in DFT.", "zero_point_terms": "They are harmonic, from the vibrations of 15 atoms at and around the reacting bonds, with all the others held. Each is for r²SCAN+rVV10's own states, and needn't suit a method whose value is between others. DFT's are from central differences of 0.03 Å, which soften the turning of an X–H, so that a free H₂'s or HF's reads up to about 200i cm⁻¹. "}, "known_errors": ["This sort of step missed our check against measurements. Against 3 measured activation energies of hydrides' and HCl's sticking on Si(001) and Ge(001), with zero-point terms added and the lowest of our mechanisms for each, r²SCAN+rVV10 was off by 0.33 eV on average (98% of their mean size), and too low in each. On the same structures the error was 0.26 eV (77%) in HSE06-D3(BJ), 0.21 eV (62%) in rev-vdW-DF2, 0.19 eV (57%) in RPBE. An apparent activation energy of sticking is only a rough measure of the saddle's energy from the gas. These checks, and any counts of repeated searches, are from calculations in our DFT code, another code. On our DFT code's structures for 81 cases, VASP's barriers and energies differed from that code's by a mean 0.016 eV in r²SCAN+rVV10 (1.4% of their mean size), by 0.009 eV or less in HSE06-D3(BJ) and RPBE (under 1%), and by 0.031 eV in rev-vdW-DF2 (3%). In the 38 quickest of 64 cases that were repeated whole, r²SCAN+rVV10's values differed by a median 0.013 eV (1%). But three of those searches ended with another path or site, and had values up to fourfold, or 1.5 eV, apart.", "In 94 random steps of this kind, a second search with two to four times the tries found a path more than 0.1 eV lower, or one with no barrier, in 6, where barriers averaged 1.0 eV. Six slower ones hadn't ended, and neither search can find a mechanism that wasn't among its routes.", "In our DFT code, a finer k-mesh moved barriers and reaction energies by under 0.01 eV on average (under 1%), and by 0.17 eV at most.", "Energies are electronic ones, extrapolated to no smearing, with no zero-point, thermal or entropy terms and no spin–orbit coupling. They hold for this slab and coverage, and the slab's size wasn't varied for this case."], "doubts": ["Some of these results are doubtful; see the notes after them."], "reacting_bonds": {"site_and_mechanism": "AlCl₂ goes to the C atom and Cl to the Si atom", "bonds_to_form": ["Al111–C8", "Cl112–Si9"], "bonds_to_break": ["Al111–Cl112"]}, "outcome": "One saddle was found on the path.", "values": [{"quantity": "barrier, for a later part of the step", "definition": "The energy of the saddle less that of the path's start.", "eV": {"r²SCAN+rVV10": 0.0, "HSE06-D3(BJ)": 0.0, "rev-vdW-DF2": -0.01, "RPBE": 0.0}, "agreement": "The slab's 3 methods with dispersion span 0.01 eV.", "zero_point_term_to_add_eV": {"r²SCAN+rVV10": -0.01}}, {"quantity": "saddle's energy from the gas, for a later part of the step", "definition": "The energy of the saddle less that of the reactants apart. It's negative where the saddle lies below the gas's level.", "eV": {"r²SCAN+rVV10": -2.89, "HSE06-D3(BJ)": -3.25, "rev-vdW-DF2": -2.77, "RPBE": -1.56}, "agreement": "The slab's 3 methods with dispersion agree on the sign, and span 0.48 eV, or 17% of r²SCAN+rVV10's value. RPBE, without dispersion, has the same sign as r²SCAN+rVV10.", "zero_point_term_to_add_eV": {"r²SCAN+rVV10": 0.06}}, {"quantity": "reverse barrier, for a part of the step", "definition": "The energy of the saddle less that of the path's end.", "eV": {"r²SCAN+rVV10": 0.07, "HSE06-D3(BJ)": 0.07, "rev-vdW-DF2": 0.06, "RPBE": 0.04}, "agreement": "The slab's 3 methods with dispersion span 0.01 eV.", "zero_point_term_to_add_eV": {"r²SCAN+rVV10": -0.01}}, {"quantity": "reaction energy", "definition": "The energy of the path's end less that of the reactants apart. It's negative where the step releases energy. The product is the minimum in which this path ends, and may not be the lowest.", "eV": {"r²SCAN+rVV10": -2.96, "HSE06-D3(BJ)": -3.32, "rev-vdW-DF2": -2.83, "RPBE": -1.6}, "agreement": "The slab's 3 methods with dispersion agree on the sign, and span 0.49 eV, or 17% of r²SCAN+rVV10's value. RPBE, without dispersion, has the same sign as r²SCAN+rVV10.", "zero_point_term_to_add_eV": {"r²SCAN+rVV10": 0.06}}], "rate_constants": {"about": "log₁₀ of rates in s⁻¹ over one saddle at one site, by harmonic transition-state theory. Each takes its method's energies, and r²SCAN+rVV10's quantum vibrations of the atoms that the zero-point terms cover, with those under 50 cm⁻¹ raised to that. The spread is that of the methods with dispersion. It isn't the whole error, since tunnelling, other paths, anharmonic motion and the other atoms' entropy are left out. None is given where a barrier is too low for the theory, or from a molecule that the method binds by under 3kT. They haven't been checked against measurements, and aren't rates of growth or etching.", "tables": [{"of": "Backwards from the path's end over the saddle. That saddle is only a later part's, and an earlier one may lie higher.", "rates": [{"celsius": 1100, "log10_per_second": {"r²SCAN+rVV10": 12.4, "HSE06-D3(BJ)": 12.4, "rev-vdW-DF2": 12.5, "RPBE": null}, "spread_in_decades": 0.1}, {"celsius": 1350, "log10_per_second": {"r²SCAN+rVV10": 12.5, "HSE06-D3(BJ)": 12.4, "rev-vdW-DF2": 12.5, "RPBE": null}, "spread_in_decades": 0.1}, {"celsius": 1600, "log10_per_second": {"r²SCAN+rVV10": 12.5, "HSE06-D3(BJ)": 12.5, "rev-vdW-DF2": 12.5, "RPBE": null}, "spread_in_decades": 0.0}]}]}, "notes": ["HSE06-D3(BJ)'s exact exchange is on VASP's coarser grid (PRECFOCK = Fast). "], "states": {"about": "All of these are r²SCAN+rVV10's, unless a key names another method. An atom's number is its place in the cell, and a bonded neighbour is any atom within about 1.3 times the sum of the covalent radii, which at a saddle can be a mere contact. Energies count from the surface before the step, with any arriving gas far away. An imaginary wavenumber is from DFT's curvature along a direction that the optimiser's model gave, so its size is roughly a lower limit. Stiff vibrations are the harmonic ones above 1300 cm⁻¹, of the atoms around the reacting bonds alone. A slab's gap and edges are those of the whole thin slab at its k-points, surface states and underside included, so they aren't the material's own. Those points omit Γ, so they can overstate even the slab's gap, and serve only to compare states. Where a molecule has no bound empty level, its LUMO is a state of its box. The dipole is the whole cell's, and is positive where its positive end is on top. Bader's charges are from VASP's smooth valence density, in basins that critic2 found, and in tests lay up to 0.23 e from those of our DFT code (about 6% of Si's, and 10% of H's). ", "in_order": [{"state": "the surface before the step", "is": "a minimum", "stiff_vibrations_per_cm": [2136, 2199, 3039], "bonded_neighbours_Å": {"C8": "Si9 1.73, Si6 1.82, Si26 1.84", "Si9": "C8 1.73, C11 1.83, C23 1.83"}, "bader_charges_e": {"C8": -2.62, "Si9": 2.57}, "gap_eV": {"r²SCAN+rVV10": 2.01, "HSE06-D3(BJ)": 2.69}, "band_edges_from_the_vacuum_eV": {"r²SCAN+rVV10": {"highest_filled": -5.06, "lowest_empty": -3.04}, "HSE06-D3(BJ)": {"highest_filled": -5.43, "lowest_empty": -2.74}}, "dipole_e_Å": -0.06}, {"state": "the arriving gas", "is": "a molecule of AlCl₃", "lengths_Å": {"Al111–Cl112": 2.06}, "bonded_neighbours_Å": {"Al111": "Cl113 2.06, Cl112 2.06, Cl114 2.06", "Cl112": "Al111 2.06"}, "bader_charges_e": {"Al111": 2.36, "Cl112": -0.79}, "homo_lumo_gap_eV": {"r²SCAN+rVV10": 6.51, "HSE06-D3(BJ)": 7.16}}, {"state": "the path's start", "is": "a minimum", "energy_eV": -2.89, "lengths_Å": {"Al111–C8": 2.0, "Cl112–Si9": 2.17, "Al111–Cl112": 2.59}, "stiff_vibrations_per_cm": [2204, 2289, 3040], "bonded_neighbours_Å": {"C8": "Si9 1.84, Si6 1.89, Si26 1.90, Al111 2.00", "Si9": "C8 1.84, C11 1.85, C23 1.86, Cl112 2.17", "Al111": "C8 2.00, Cl113 2.11, Cl114 2.12, Cl112 2.59, Si6 2.96", "Cl112": "Si9 2.17, Al111 2.59"}, "bader_charges_e": {"C8": -2.78, "Si9": 2.76, "Al111": 2.33, "Cl112": -0.79, "sum over the atoms from the gas": -0.05}, "gap_eV": {"r²SCAN+rVV10": 3.77, "HSE06-D3(BJ)": 4.38}, "dipole_e_Å": -0.58, "other_bonds_since_the_reactants": "Si6–Al111 formed"}, {"state": "the saddle", "is": "a saddle", "energy_eV": -2.89, "lengths_Å": {"Al111–C8": 1.99, "Cl112–Si9": 2.15, "Al111–Cl112": 2.79}, "angles_deg": {"Cl112–Al111–C8": 77, "Al111–Cl112–Si9": 73}, "stiff_vibrations_per_cm": [2205, 2285, 3036], "bonded_neighbours_Å": {"C8": "Si9 1.85, Si6 1.89, Si26 1.90, Al111 1.99", "Si9": "C8 1.85, C11 1.85, C23 1.87, Cl112 2.15", "Al111": "C8 1.99, Cl113 2.11, Cl114 2.12, Cl112 2.79, Si6 2.96", "Cl112": "Si9 2.15, Al111 2.79"}, "bader_charges_e": {"C8": -2.78, "Si9": 2.77, "Al111": 2.32, "Cl112": -0.78, "sum over the atoms from the gas": -0.05}, "gap_eV": {"r²SCAN+rVV10": 3.82, "HSE06-D3(BJ)": 4.43}, "dipole_e_Å": -0.57, "other_bonds_since_the_reactants": "Si6–Al111 formed"}, {"state": "the path's end", "is": "a minimum", "energy_eV": -2.96, "lengths_Å": {"Al111–C8": 2.01, "Cl112–Si9": 2.1, "Al111–Cl112": 3.47}, "stiff_vibrations_per_cm": [2219, 2324, 3037], "bonded_neighbours_Å": {"C8": "Si9 1.86, Si6 1.89, Si26 1.90, Al111 2.01", "Si9": "C11 1.86, C8 1.86, C23 1.90, Cl112 2.10", "Al111": "H104 1.92, C8 2.01, Cl113 2.11, Cl114 2.13, Si6 2.98", "Cl112": "Si9 2.10"}, "bader_charges_e": {"C8": -2.76, "Si9": 2.77, "Al111": 2.32, "Cl112": -0.77, "sum over the atoms from the gas": -0.03}, "gap_eV": {"r²SCAN+rVV10": 3.86, "HSE06-D3(BJ)": 4.47}, "dipole_e_Å": -0.64, "other_bonds_since_the_reactants": "Si6–Al111 and H104–Al111 formed"}]}, "structures": {"about": "Positions in Å of the reacting groups and the atoms that hold them, with the vacuum along +z. The slab is periodic in its plane, so two bonded atoms may be printed a cell apart. The minima and saddles are r²SCAN+rVV10's.", "the path's start": "Si6 6.21 2.51 13.30; C8 6.22 4.40 13.41; Si9 4.52 5.07 13.28; C11 4.48 6.93 13.30; C23 3.55 4.40 11.85; Si26 7.12 5.04 11.86; H104 9.06 4.60 14.58; Al111 6.45 4.60 15.39; Cl112 3.86 4.52 15.28; Cl113 6.53 6.22 16.74; Cl114 7.14 2.92 16.48", "the saddle": "Si6 6.21 2.51 13.31; C8 6.23 4.40 13.41; Si9 4.52 5.07 13.31; C11 4.48 6.93 13.30; C23 3.55 4.40 11.86; Si26 7.12 5.04 11.85; H104 9.03 4.61 14.58; Al111 6.62 4.61 15.35; Cl112 3.83 4.53 15.27; Cl113 6.63 6.20 16.74; Cl114 7.25 2.92 16.46", "the path's end": "Si6 6.21 2.51 13.32; C8 6.27 4.40 13.43; Si9 4.53 5.07 13.37; C11 4.47 6.93 13.30; C23 3.57 4.41 11.88; Si26 7.11 5.04 11.85; H104 9.00 4.59 14.54; Al111 7.19 4.61 15.20; Cl112 3.72 4.58 15.24; Cl113 7.45 6.17 16.61; Cl114 7.35 2.86 16.40"}, "notes_on_the_results": {"doubts": ["At the path's start Al111–Cl112 parted already. No saddle was located for that, and one may lie higher."]}, "run_times": ["relaxations with the learned potential PET-MAD and D3(BJ) (110 atoms): 46 s on 8 vCPUs (AMD EPYC).", "search for the step's paths with the learned potential PET-MAD and D3(BJ) (114 atoms): 2,548 s on 16 vCPUs (Intel Xeon).", "r²SCAN+rVV10 relaxation in VASP, with the learned potential PET-MAD choosing the steps, 2 runs (110 to 114 atoms): 232 to 274 s each on 32 vCPUs (AMD EPYC).", "r²SCAN+rVV10 single point in VASP, after a rough start in RPBE, 5 runs (110 to 114 atoms): 195 to 369 s each on 32 vCPUs (AMD EPYC, Intel Xeon).", "r²SCAN+rVV10 relaxation of a molecule in VASP, with the learned potential PET-MAD choosing the steps (4 atoms): 204 s on 8 vCPUs (AMD EPYC).", "r²SCAN+rVV10 single point of a molecule in VASP, after a rough start in RPBE (4 atoms): 111 s on 8 vCPUs (AMD EPYC).", "r²SCAN+rVV10 search for saddles and their ends in VASP, with the learned potential PET-MAD choosing the steps (114 atoms): 1,293 s on 32 vCPUs (Intel Xeon).", "rev-vdW-DF2 single point of a molecule in VASP, after a rough start in RPBE (4 atoms): 43 s on 8 vCPUs (AMD EPYC).", "RPBE single point of a molecule in VASP, after a rough start in RPBE (4 atoms): 27 s on 8 vCPUs (Intel Xeon).", "HSE06-D3(BJ) single point of a molecule in VASP, after a rough start in RPBE (4 atoms): 38 s on 8 vCPUs (AMD EPYC).", "rev-vdW-DF2 single point in VASP, after a rough start in RPBE, 4 runs (110 to 114 atoms): 135 to 205 s each on 16 vCPUs (AMD EPYC, Intel Xeon).", "RPBE single point in VASP, after a rough start in RPBE, 4 runs (110 to 114 atoms): 109 to 156 s each on 16 vCPUs (AMD EPYC).", "HSE06-D3(BJ) single point in VASP, after a rough start in RPBE, 4 runs (110 to 114 atoms): 922 to 2,276 s each on 32 vCPUs (AMD EPYC, Intel Xeon).", "r²SCAN+rVV10 force constants by finite differences in VASP, 4 runs (110 to 114 atoms): 4,966 to 7,462 s each on 32 vCPUs (AMD EPYC, Intel Xeon).", "r²SCAN+rVV10 force constants by finite differences in VASP (4 atoms): 644 s on 8 vCPUs (AMD EPYC)."]}